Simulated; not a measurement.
{"formula": "Ti6InGa", "space_group": "Pm-3", "property": "magnetic moments under pressure", "method": {"name": "r²SCAN, from cells of slightly less and more volume with the shape and atoms relaxed, at 0 K", "program": "dft", "known_error": "In our tests of r²SCAN on three strongly magnetic metals, the net moment's fall with pressure was within 12% of the measured one in two of them, but three times too small in YFe₂, and in 29 crystals whose d ln m/d ln V was 1 or more, another meta-GGA found no magnetic order in half, and typically differed by a factor of two in the rest."}, "notes": ["The remaining notes are on the crystal's structure and ground state.", "r²SCAN can give a metal moments that are too large, or that the real one lacks, and can choose the wrong order."], "values": {"log_moment_slope_with_log_volume": 3.54, "hydrostatic_bulk_modulus_GPa": 112}, "structure": {"cell": {"a": 5.158}, "sites": [["Ti", "6f", 0.2546, 0, 0.5], ["In", "1a", 0, 0, 0], ["Ga", "1b", 0.5, 0.5, 0.5]], "relaxed_in": "r²SCAN", "starting_structure": "a calculated one from the Open Quantum Materials Database"}, "ground_state": {"method": "r²SCAN", "program": "dft", "energy_above_hull_meV_per_atom": 28, "magnetic_order": "antiferromagnetic"}, "notes_on_the_results": {"notes": ["With 2% less and more volume (steps of 0.02 in ln V), and the shape and atoms relaxed, in the same magnetic order, the pressure changes by +2.32 and −2.15 GPa, which is a bulk modulus of 112 GPa.", "The integral of the spin density's size, which is 0.44 μB per atom, changes by −7.22% when squeezed and by +6.95% when stretched, so d ln m/d ln V is 3.54."]}, "run_times": {"this_property": ["r²SCAN relaxation in a fixed cell, 6 runs (16 atoms, 320 k-points, spin-polarised): from 65 s (2 steps) to 2.1 min (4 steps) on 16 vCPUs (AMD EPYC), summing to 9.6 min."]}}